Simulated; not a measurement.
{"formula": "CsErZnTe3", "space_group": "Cmcm", "property": "relaxed structure and ground state", "method": {"name": "LAK", "program": "VASP 6.6.1", "in_general": "The crystal is relaxed with density functional theory in VASP, a plane-wave PAW code, using LAK, a meta-GGA functional, with spin. DFT starts from a learned potential's guess (PET-MAD or PET-OMat) where that lies near the starting structure, and from the starting structure too where the guess goes far. A few collinear magnetic orders are tried wherever a moment survives, and the relaxation keeps the starting symmetry unless such an order lowers it. All this is at 0 K, for perfectly ordered crystals, without zero-point energy, spin–orbit coupling, a Hubbard U or long-range dispersion forces. VASP gives the energies, forces and stresses, and our own optimiser moves the atoms and the cell, with the stress corrected for the finite cutoff.", "caveats": ["Holding 4f in the core can leave false steps in formation energy against La and Lu, which keep it in the valence. We haven't measured them in LAK. A frozen 4f shell overstates the lanthanides' contraction. In our r²SCAN tests against measured cells, insulators' volumes were typically 2% too large with Pr or Nd and 1 to 2% too small with Dy to Tm, against 0.5% too large with Y, La or Lu.", "Spin–orbit coupling, which is left out, may narrow this gap. In our tests on 257 tellurides, pooled over methods from PBE and r²SCAN to hybrids and G₀W₀, it took 0.2 eV off the gap in the median, and up to 0.6.", "Our PAW files hold the 4f electrons of Er in the core, as those of a trivalent ion, so its 4f moments and levels are left out unless a method treats that shell by name."]}, "notes": ["Er is calculated as trivalent, with its 4f electrons held in the core, so their moment and levels are left out.", "Holding 4f in the core can leave false steps in formation energy against La and Lu, which keep it in the valence. We haven't measured them in LAK. A frozen 4f shell overstates the lanthanides' contraction. In our r²SCAN tests against measured cells, insulators' volumes were typically 2% too large with Pr or Nd and 1 to 2% too small with Dy to Tm, against 0.5% too large with Y, La or Lu."], "structure": {"cell": {"a": 4.468, "b": 17.195, "c": 11.803}, "sites": [["Cs", "4c", 0, 0.2549, 0.25], ["Er", "4a", 0, 0, 0], ["Zn", "4c", 0, 0.538, 0.25], ["Te", "4c", 0, 0.9417, 0.25], ["Te", "8f", 0, 0.3808, 0.557]], "relaxed_in": "LAK", "starting_structure": "a measured one from the Crystallography Open Database", "before_relaxation": {"space_group": "Cmcm", "cell": {"a": 4.36, "b": 16.706, "c": 11.534}, "sites": [["Cs", "4c", 0, 0.2552, 0.25], ["Er", "4a", 0, 0, 0], ["Zn", "4c", 0, 0.5398, 0.25], ["Te", "4c", 0, 0.9412, 0.25], ["Te", "8f", 0, 0.3779, 0.5552]]}}, "values": {"volume_Å3_per_atom": 37.78, "density_g_per_cm3": 5.48, "formation_energy_eV_per_atom": -1.222, "band_gap_eV": 1.89, "least_direct_gap_eV": 1.89, "magnetic_order_without_4f_moments": "none"}, "measured": ["Measured at 153 K: a = 4.360 Å, b = 16.706 Å and c = 11.534 Å (Yao et al., Inorganic Chemistry, 2004; COD 4312036). The relaxed volume is 7.9% larger. In the measured cell, the relaxed fractional coordinates put every atom within 0.06 Å of its measured place."], "notes_on_the_results": {"notes": ["Relaxed CsErZnTe₃: space group Cmcm, 12 atoms in the primitive cell, 37.78 Å³ per atom, 5.48 g/cm³", "Neighbours: Cs has 8 Te (2 at 3.91, 4 at 3.95 and 2 at 4.22 Å). Er has 6 Te (4 at 3.11 and 2 at 3.12 Å) [ErTe₆ octahedron]. Zn has 4 Te (2 at 2.67 and 2 at 2.78 Å) [ZnTe₄ tetrahedron, angles 107 to 117°]. Te1 has 2 Zn at 2.78 Å (107° apart), 2 Er at 3.12 Å and 2 Cs at 3.91 Å. Te2 has 1 Zn at 2.67 Å, 2 Er at 3.11 Å and 3 Cs (2 at 3.95 and 1 at 4.22 Å). The shortest Er–Zn distance is 3.76 Å.", "Formation energy: −1.222 eV per atom, from bcc Cs (space group Im-3m), hcp Er (space group P6_3/mmc, with weak ferromagnetic 5d moments in LAK), hcp Zn (space group P6_3/mmc) and trigonal Te (space group P3_121).", "Magnetism: no moments survive from a start with parallel spins. Er's 4f moment is left out, since its 4f electrons are held in the core.", "Band gap (LAK): 1.89 eV, direct, at Γ. Spin–orbit coupling, which is left out, may narrow this gap. In our tests on 257 tellurides, pooled over methods from PBE and r²SCAN to hybrids and G₀W₀, it took 0.2 eV off the gap in the median, and up to 0.6."]}, "run_times": {"this_calculation": ["VASP, LAK single point (12 atoms, 20 k-points, spin-polarised, light settings): 6.1 min on 4 vCPUs (Intel Xeon).", "The learned potential PET-OMat, finite-difference Hessian to precondition DFT's relaxation, 2 runs (12 atoms): 10 to 14 s each on 4 vCPUs (Intel Xeon).", "VASP, LAK relaxation, 2 runs (12 atoms): 7.2 min (20 k-points, 7 steps) and 8.6 min (81 k-points, 5 steps) on 16 vCPUs (Intel Xeon).", "VASP, LAK single point with band energies (12 atoms, 24 k-points, bands at 52 k-points): 5.1 min on 16 vCPUs (Intel Xeon).", "Together these used 6.0 vCPU-hours."]}}